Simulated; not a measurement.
{"material": "amorphous Pr₀.₇Al₀.₃O₁.₅ on GaN", "family": "amorphous insulators on GaN and silicon carbide", "design": {"channel": "GaN", "host": "Pr", "guest": "Al", "share": 0.3, "nitrogen": 0}, "what": "one cell of amorphous Pr₀.₇Al₀.₃O₁.₅", "formula": "Al12Pr28O60", "method": "Quenched from the melt with the learned potential PET-MAD, which also gave the vibrations, and relaxed with its cell in r²SCAN (our DFT code). The gap with vibrations is from one snapshot, so its difference from the gap at rest is noisy. A gap is at Γ. It passes over one filled level for every 20 anions, and up to as many empty ones that are spread over fewer than ten atoms. The optical permittivity is from r²SCAN in VASP.", "check_against_measurements": {"summary": "Barriers for holes were compared with 18 photoemission values from three groups, mostly of simple oxides on GaN. A change of insulator within one group's values was 0.63 eV off, against 1.03 eV for predicting no change, but among the metal oxides alone it was hardly better than predicting no change. Barriers for electrons failed the same check (1.6 eV off, no better than no change), and oxynitrides, the interface's own dipole and the other properties are unchecked.", "properties": {"barrier for holes": {"bar": "missed, with an error in a change of 0.63 eV, where 0.5 was allowed and predicting no change gives 1.03", "least_change_taken_as_resolved": "0.65 eV"}}, "failed": {"barrier for electrons": "an error in a change of 1.63 eV, against a bar of 0.50 and 1.60 for predicting no change"}}, "known_limit": "Against 12 measured cases on GaN and SiC, ten of this method's conduction edges were within about 0.8 eV, as often high as low. MgO's was about 3 eV too low, and that of an oxide of Al and Ti 1.5 eV too high. So a change in the barrier for electrons between insulators was no better than predicting none. Where our DFT code holds a lanthanide's 4f shell in the core, it uses pslibrary's PAW files with an added f projector. That projector was set by agreement with VASP, so a repeat in VASP isn't wholly independent.", "caveats": ["The learned potential treated Pr as La. DFT has Pr with its 4f shell in the core, so the edges leave out any 4f levels.", "By our own rule, a cell is partly crystallised if its cations' strongest Bragg peak is over half a perfect crystal's. Glassy ones have 0.15 to 0.4 of it, and some lie between.", "The hybrid's gaps of these glasses can miss those of real films by about 2 eV either way. Silica's is 9.9 eV against a measured 8.9 (Afanas'ev and Stesmans, 2000), and MgO's barriers on GaN are 2.3 eV for holes and 0.1 for electrons, against a measured 1.2 and 2.8 (Supardan and colleagues, 2019)."], "quench_ps": 13.8, "partly_crystallised": false, "density_g_cm3": 5.749, "optical_permittivity_zz": 3.793, "gap_ev": {"r2scan": 4.223, "hse06": 5.169, "dielectric_dependent_pbe0": 6.024, "dielectric_dependent_pbe0_with_vibrations": 5.722}, "cations": {"Al": {"anions_around": 4.083, "median_bond_angstrom": 1.76}, "Pr": {"anions_around": 6.821, "median_bond_angstrom": 2.473}}, "largest_force_left_ev_angstrom": 0.041, "structure_from_learned_potential": {"lattice_angstrom": [[11.563, 0.0, 0.0], [0.0, 11.563, 0.0], [0.0, 0.0, 11.563]], "sites_fractional": [["O", 0.9684, 0.5683, 0.6984], ["Al", 0.0179, 0.2473, 0.1161], ["Pr", 0.2826, 0.4097, 0.4764], ["Al", 0.3396, 0.9175, 0.6939], ["O", 0.1183, 0.401, 0.8378], ["O", 0.0677, 0.8241, 0.8144], ["O", 0.7512, 0.9761, 0.9954], ["Al", 0.0764, 0.6837, 0.4679], ["Al", 0.1057, 0.8496, 0.2545], ["Pr", 0.8422, 0.1501, 0.907], ["O", 0.9567, 0.8539, 0.2662], ["O", 0.7936, 0.1768, 0.5977], ["Pr", 0.133, 0.009, 0.9576], ["Pr", 0.6261, 0.3703, 0.8884], ["O", 0.7304, 0.6689, 0.4918], ["O", 0.2131, 0.9996, 0.6794], ["O", 0.9252, 0.55, 0.1877], ["O", 0.6374, 0.1423, 0.8393], ["Pr", 0.2953, 0.414, 0.9326], ["O", 0.7594, 0.4715, 0.9991], ["Pr", 0.1239, 0.5494, 0.1803], ["Al", 0.9728, 0.4838, 0.5708], ["O", 0.4802, 0.3805, 0.3797], ["O", 0.7522, 0.7872, 0.1398], ["O", 0.5386, 0.7766, 0.9236], ["Pr", 0.8393, 0.6795, 0.3038], ["O", 0.4423, 0.2948, 0.8545], ["Pr", 0.4899, 0.195, 0.6778], ["O", 0.329, 0.7838, 0.7678], ["Pr", 0.4233, 0.1453, 0.9894], ["O", 0.4877, 0.6288, 0.5144], ["O", 0.0696, 0.6296, 0.9611], ["Pr", 0.5749, 0.887, 0.1918], ["O", 0.4152, 0.9898, 0.3093], ["O", 0.288, 0.5675, 0.0707], ["O", 0.0695, 0.1346, 0.5567], ["O", 0.1424, 0.3332, 0.1335], ["Pr", 0.8125, 0.7081, 0.6867], ["O", 0.3692, 0.9019, 0.5382], ["O", 0.8927, 0.0479, 0.4181], ["O", 0.9227, 0.3106, 0.0189], ["Pr", 0.6686, 0.6394, 0.0051], ["Pr", 0.7342, 0.0083, 0.514], ["O", 0.4461, 0.0058, 0.7609], ["Pr", 0.3407, 0.7157, 0.3908], ["O", 0.2933, 0.534, 0.314], ["Al", 0.9999, 0.7583, 0.931], ["O", 0.6039, 0.7952, 0.6547], ["O", 0.0837, 0.381, 0.5614], ["Al", 0.2561, 0.2516, 0.1984], ["O", 0.6209, 0.3538, 0.6557], ["O", 0.7182, 0.3009, 0.361], ["Pr", 0.2372, 0.0842, 0.4756], ["O", 0.2048, 0.8573, 0.1321], ["O", 0.9414, 0.2373, 0.2477], ["O", 0.5376, 0.0848, 0.4983], ["O", 0.2468, 0.168, 0.904], ["O", 0.244, 0.2534, 0.3494], ["O", 0.3096, 0.2445, 0.5989], ["Pr", 0.9362, 0.2431, 0.4521], ["O", 0.3821, 0.306, 0.1313], ["O", 0.1324, 0.7163, 0.3256], ["O", 0.2073, 0.6363, 0.533], ["O", 0.4495, 0.7184, 0.1985], ["O", 0.4114, 0.9492, 0.0821], ["Pr", 0.3537, 0.7506, 0.0162], ["Pr", 0.1436, 0.2341, 0.729], ["Pr", 0.8751, 0.0306, 0.2246], ["Pr", 0.167, 0.6483, 0.7368], ["O", 0.6789, 0.0305, 0.2855], ["Al", 0.8281, 0.8515, 0.0242], ["Pr", 0.9395, 0.4714, 0.8933], ["O", 0.0037, 0.1039, 0.0689], ["Al", 0.7678, 0.3124, 0.6579], ["O", 0.9786, 0.5698, 0.4434], ["Al", 0.4743, 0.9589, 0.4463], ["O", 0.3251, 0.5354, 0.7745], ["O", 0.9775, 0.8706, 0.0317], ["Al", 0.5963, 0.7357, 0.5157], ["Pr", 0.0105, 0.9573, 0.6562], ["O", 0.843, 0.7419, 0.913], ["Pr", 0.6268, 0.9351, 0.8194], ["O", 0.8215, 0.3253, 0.7977], ["O", 0.0093, 0.0929, 0.817], ["O", 0.1915, 0.9538, 0.3239], ["O", 0.2573, 0.1088, 0.1436], ["O", 0.57, 0.8445, 0.4129], ["O", 0.5059, 0.5199, 0.9797], ["Pr", 0.4898, 0.6416, 0.7512], ["O", 0.8392, 0.4088, 0.5614], ["O", 0.6688, 0.5434, 0.2587], ["O", 0.0049, 0.7837, 0.5535], ["Pr", 0.7889, 0.383, 0.1783], ["Pr", 0.4579, 0.4967, 0.1927], ["Al", 0.2984, 0.9741, 0.2013], ["O", 0.681, 0.5878, 0.7932], ["Pr", 0.6432, 0.4639, 0.4601], ["O", 0.8047, 0.9188, 0.6934], ["O", 0.6296, 0.2652, 0.1077], ["Pr", 0.5603, 0.2063, 0.2921]]}, "structure_after_r2scan": {"lattice_angstrom": [[11.576, -0.286, 0.23], [-0.286, 11.811, 0.039], [0.23, 0.039, 11.059]], "sites_fractional": [["O", 0.9604, 0.5573, 0.6941], ["Al", 0.011, 0.2512, 0.1135], ["Pr", 0.304, 0.4202, 0.5146], ["Al", 0.3245, 0.9023, 0.7163], ["O", 0.1227, 0.4204, 0.8407], ["O", 0.0155, 0.7795, 0.7482], ["O", 0.7484, 0.9732, 0.0106], ["Al", 0.0694, 0.6908, 0.4639], ["Al", 0.1191, 0.8526, 0.2406], ["Pr", 0.8349, 0.1505, 0.905], ["O", 0.9718, 0.8611, 0.236], ["O", 0.8111, 0.1633, 0.6032], ["Pr", 0.1477, 0.029, 0.9509], ["Pr", 0.6293, 0.4091, 0.8417], ["O", 0.7258, 0.676, 0.467], ["O", 0.1958, 0.9714, 0.742], ["O", 0.9254, 0.5406, 0.1829], ["O", 0.6274, 0.1271, 0.858], ["Pr", 0.3048, 0.4068, 0.9321], ["O", 0.7467, 0.4801, 0.9886], ["Pr", 0.1238, 0.5292, 0.21], ["Al", 0.9775, 0.4756, 0.5641], ["O", 0.4785, 0.386, 0.3999], ["O", 0.7577, 0.7913, 0.1532], ["O", 0.5475, 0.7751, 0.9399], ["Pr", 0.8647, 0.6909, 0.3019], ["O", 0.4627, 0.2996, 0.8678], ["Pr", 0.4762, 0.1749, 0.7054], ["O", 0.3189, 0.766, 0.7932], ["Pr", 0.4739, 0.1662, 0.0197], ["O", 0.4804, 0.6312, 0.5123], ["O", 0.0574, 0.6424, 0.942], ["Pr", 0.585, 0.8972, 0.1943], ["O", 0.4252, 0.0123, 0.3199], ["O", 0.2789, 0.5663, 0.0747], ["O", 0.0876, 0.128, 0.558], ["O", 0.1413, 0.3304, 0.1323], ["Pr", 0.8221, 0.7113, 0.6675], ["O", 0.3541, 0.9053, 0.5515], ["O", 0.9109, 0.0356, 0.4265], ["O", 0.9121, 0.3099, 0.02], ["Pr", 0.6578, 0.6382, 0.0426], ["Pr", 0.737, 0.0009, 0.5201], ["O", 0.4403, 0.9854, 0.7741], ["Pr", 0.3373, 0.7277, 0.4005], ["O", 0.2878, 0.5376, 0.3427], ["Al", 0.9829, 0.7584, 0.8999], ["O", 0.6083, 0.7974, 0.6505], ["O", 0.091, 0.3812, 0.5628], ["Al", 0.2561, 0.2562, 0.1951], ["O", 0.6239, 0.319, 0.6398], ["O", 0.7177, 0.3183, 0.3715], ["Pr", 0.2525, 0.0989, 0.4634], ["O", 0.2156, 0.8793, 0.11], ["O", 0.9314, 0.2388, 0.2515], ["O", 0.5439, 0.0786, 0.5212], ["O", 0.2454, 0.2005, 0.8948], ["O", 0.2405, 0.2608, 0.3524], ["O", 0.3145, 0.2354, 0.6072], ["Pr", 0.9569, 0.2327, 0.4557], ["O", 0.3802, 0.3267, 0.1275], ["O", 0.1319, 0.718, 0.3103], ["O", 0.1911, 0.6754, 0.5467], ["O", 0.4537, 0.72, 0.2038], ["O", 0.4337, 0.9616, 0.0858], ["Pr", 0.3544, 0.7522, 0.0226], ["Pr", 0.1349, 0.2447, 0.7324], ["Pr", 0.8799, 0.03, 0.2262], ["Pr", 0.1627, 0.6199, 0.75], ["O", 0.6893, 0.0326, 0.3042], ["Al", 0.8293, 0.8529, 0.0202], ["Pr", 0.937, 0.475, 0.9003], ["O", 0.003, 0.1113, 0.0666], ["Al", 0.7721, 0.2956, 0.6474], ["O", 0.997, 0.5602, 0.4314], ["Al", 0.4716, 0.9607, 0.4612], ["O", 0.3336, 0.5069, 0.7205], ["O", 0.9771, 0.8825, 0.9842], ["Al", 0.5944, 0.7355, 0.5078], ["Pr", 0.0072, 0.958, 0.6517], ["O", 0.8221, 0.7347, 0.9154], ["Pr", 0.6232, 0.9268, 0.8272], ["O", 0.8171, 0.3246, 0.7938], ["O", 0.0028, 0.1005, 0.8083], ["O", 0.2112, 0.9415, 0.3254], ["O", 0.2737, 0.1163, 0.1456], ["O", 0.5543, 0.8469, 0.414], ["O", 0.4987, 0.5394, 0.9439], ["Pr", 0.4839, 0.6439, 0.7516], ["O", 0.8496, 0.3926, 0.5487], ["O", 0.6517, 0.5375, 0.2365], ["O", 0.957, 0.7781, 0.5012], ["Pr", 0.7792, 0.3844, 0.1785], ["Pr", 0.4457, 0.499, 0.2166], ["Al", 0.3153, 0.9836, 0.1978], ["O", 0.6615, 0.5596, 0.7021], ["Pr", 0.6463, 0.4716, 0.4829], ["O", 0.8067, 0.9179, 0.6992], ["O", 0.6208, 0.2397, 0.1338], ["Pr", 0.5662, 0.2076, 0.3358]]}, "run_times": ["r²SCAN and HSE06 on the channel's crystal in our DFT code (4 atoms): 11 s on 16 vCPUs (Intel Xeon).", "melt, quench and vibrations of the glass with PET-MAD, 6 runs (100 atoms): 1,704 to 2,248 s each on 4 vCPUs (AMD EPYC).", "r²SCAN relaxation of the glass in our DFT code, 6 runs (100 atoms): 174 to 504 s each on 16 vCPUs (AMD EPYC).", "levels of the glass in our DFT code, once with HSE06 and twice with dielectric-dependent PBE0, 6 runs (100 atoms): 369 to 970 s each on 16 vCPUs (AMD EPYC, Intel Xeon).", "melt and quench of the insulator on the channel with PET-MAD, 10 runs (277 atoms): 796 to 1,995 s each on 16 vCPUs (AMD EPYC).", "r²SCAN relaxation of the stack in our DFT code, 10 runs (367 atoms): 469 to 1,145 s each on 16 vCPUs (Intel Xeon)."]}